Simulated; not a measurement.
{"formula": "CrTi3S8", "space_group": "R-3m", "property": "plasma frequency and Fermi velocity", "method": {"name": "r²SCAN+rVV10", "program": "The DFT code and BoltzTraP2 26.3.1", "known_error": "In our tests on 28 metals, its plasma frequencies missed the measured ones by 13% in the median and were mostly too high, most of all in the magnets Fe and FeSn, at 1.7 and 2.6 times the measured."}, "notes": ["BoltzTraP2 interpolated the bands from 357 irreducible k-points. The sums over the Fermi surface are at 300 K, without spin–orbit coupling. The plasma frequency is Drude's, unscreened. All electrons are taken to have one mean free path λ, which isn't calculated. Correlations that make electrons heavier are left out.", "These are the figures of the magnetic order that is given, and can change much with that order.", "The remaining notes are on the crystal's structure and ground state.", "Without a U, r²SCAN+rVV10 can turn an insulating sulfide or selenide with moments into a metal, as r²SCAN did GaV₄S₈ in our tests, though most such metals had no gap in HSE06 either.", "r²SCAN+rVV10 can give a metal moments that are too large, or that the real one lacks, and can choose the wrong order."], "caution": "The crystal's structure or ground state is in some doubt; see the notes after the results.", "structure": {"cell": {"a": 6.735, "c": 17.757}, "sites": [["Cr", "3a", 0, 0, 0], ["Ti", "9e", 0.5, 0, 0], ["S", "6c", 0, 0, 0.2526], ["S", "18h", 0.165, 0.835, 0.0794]], "relaxed_in": "r²SCAN+rVV10", "starting_structure": "a calculated one from the Alexandria database"}, "values": {"plasma_frequency_eV": 2.27, "rms_fermi_velocity_1e5_m_per_s": 3.47, "resistivity_times_mean_free_path_1e-16_ohm_m2": 35.0, "lowest_plasma_frequency_eV": 1.12, "highest_plasma_frequency_eV": 2.66, "resistivity_times_mean_free_path_along_best_axis_1e-16_ohm_m2": 26.4, "resistivity_times_mean_free_path_along_worst_axis_1e-16_ohm_m2": 99.0}, "ground_state": {"method": "r²SCAN+rVV10", "program": "dft", "energy_above_hull_meV_per_atom": 56, "magnetic_order": "antiferromagnetic", "kind_of_order_is_decided_in_this_method": false}, "notes_on_the_results": {"notes": ["The plasma frequency is 2.66 eV in the ab plane and 1.12 along c, with a root mean square of 2.27. On their own k-mesh, these sums have 0.32 states per eV and atom at the Fermi level.", "The resistivity times λ is 26.4 × 10⁻¹⁶ Ω m² in the ab plane and 99.0 along c, with a harmonic mean of 35.0.", "The remaining notes are on the crystal's structure and ground state.", "The crystal's relaxation began in space group C2/m with 12 atoms in the primitive cell, and ended within 0.03 Å of the higher symmetry of space group R-3m.", "The magnetic order is undecided, since the lowest states are too close to rank with confidence."]}, "run_times": {"this_property": ["r²SCAN+rVV10 single point with band energies, 5 runs (24 atoms, 192 k-points, spin-polarised): from 35 s (bands at 57 k-points) to 2.4 min (bands at 357 k-points) on 16 vCPUs (AMD EPYC), summing to 8.1 min.", "BoltzTraP2, band interpolation and Boltzmann transport, 3 runs (24 atoms, 10 bands): from 3 s (57 irreducible k-points) to 4 s (357 irreducible k-points) on 4 vCPUs (AMD EPYC), summing to 11 s.", "Together these used 2.2 vCPU-hours."]}}